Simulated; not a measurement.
{"formula": "LaMn2Si3", "space_group": "Cmcm", "property": "Bader charges", "method": {"name": "r²SCAN, with Bader's analysis of the density", "program": "our DFT code", "known_error": "In our tests on over 100 crystals, our DFT code's and VASP's mean charges of an element differed by 0.01 e in the median, and by about 0.3 e at most, in perchlorates, where our DFT code's match a calculation with all the electrons."}, "notes": ["Sites are numbered by element in the order of the structure's list, and are given only where an element's atoms differ by 0.05 e or more.", "A Bader charge is not an oxidation state: in a salt it's usually smaller, and in an alloy it also counts how the atoms share the space.", "Our own script averages the atoms' charges, and gives any maximum of the density on a bond between two like atoms of a non-metal or metalloid to those atoms.", "Electrons between the atoms, as in an electride, count as an atom's unless the density has a maximum there.", "The remaining notes are on the crystal's structure and ground state.", "r²SCAN can give a metal moments that are too large, or that the real one lacks, and can choose the wrong order."], "values": {"mean_charges_e": {"La": 1.4, "Mn": 0.09, "Si": -0.53}, "charges_of_unlike_sites_e": {"Si1": -0.4, "Si2": -0.59}, "mean_basin_volumes_Å3": {"La": 21.4, "Mn": 12.3, "Si": 17.0}}, "structure": {"cell": {"a": 9.935, "b": 7.624, "c": 5.121}, "sites": [["La", "4c", 0, 0.1674, 0.25], ["Mn", "8e", 0.3038, 0, 0], ["Si", "4c", 0, 0.5797, 0.25], ["Si", "8g", 0.1949, 0.7761, 0.25]], "relaxed_in": "r²SCAN", "starting_structure": "a calculated one from the Alexandria database"}, "ground_state": {"method": "r²SCAN", "program": "our DFT code", "energy_above_hull_meV_per_atom": 65, "magnetic_order": "antiferromagnetic"}, "run_times": {"this_property": ["Our DFT code, r²SCAN single point with Bader charges (24 atoms, 240 k-points, spin-polarised): 86 s on 16 vCPUs (AMD EPYC)."]}}